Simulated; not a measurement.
{"formula": "Ti3AuO", "space_group": "Cmcm", "property": "relaxed structure and formation energy", "method": {"name": "r²SCAN", "program": "our DFT code", "known_error": "On compounds other than oxides and halides in our tests, it missed measured formation enthalpies by 0.06 eV per atom and volumes by 1.6% on average. Its competing phases and elements may have used any of our builds. Put on one zero, their energies agreed within 0.13 meV per atom in nine of ten, but about one magnetic run in fifty ended in another state."}, "notes": ["A learned potential took the relaxation's first steps, and DFT finished it. No distortion of lower symmetry was looked for, except any that an order of spins or orbitals brings, so the crystal may be unstable against one.", "The values with spin–orbit coupling rest on a further run, with no atom moved. All the others leave it out. In our tests on six compounds, our DFT code and VASP differed by 0.01 eV per atom on average in the coupling's effect on the formation energy.", "The hull is built from a list of measured and predicted phases of these elements, in the same method. Most of those were relaxed by a learned potential and then loosely by DFT, which in a few left the potential's cell as it was.", "In our tests the cohesive energies of 22 transition metals missed by 0.4 eV per atom on average, and a compound carries its elements' errors in proportion.", "The states at the Fermi level are averaged over about 0.1 eV.", "A label such as Ti1 counts that element's sites, in the structure's order.", "The formation energy is relative to ω-Ti (lower in r²SCAN than its usual form), fcc Au and O₂ molecules."], "values": {"formation_energy_eV_per_atom": -1.379, "energy_above_hull_meV_per_atom": 40, "cohesive_energy_eV_per_atom": 5.44, "band_gap_eV": 0.0, "states_at_fermi_level_per_eV_per_atom": 0.64, "unenhanced_sommerfeld_coefficient_mJ_per_K2_per_mol_of_atoms": 1.5, "density_g_per_cm3": 8.41, "volume_Å3_per_atom": 14.08, "magnetic_order": "none", "formation_energy_with_spin_orbit_eV_per_atom": -1.402, "band_gap_with_spin_orbit_eV": 0.0, "states_at_fermi_level_with_spin_orbit_per_eV_per_atom": 0.64, "dimensions_of_bonding": 3, "is_polar": false, "nearest_neighbours_Å": {"Ti–O": 2.08, "Ti–Au": 2.71}, "neighbours": {"Ti1": "2 O at 2.13 Å (159° apart), 3 Au (2 at 2.76 and 1 at 3.09 Å) and 10 Ti (4 at 2.90, 4 at 3.06 and 2 at 3.13 Å)", "Ti2": "2 O at 2.08 Å (98° apart), 3 Au (2 at 2.71 and 1 at 2.80 Å) and 9 Ti at 2.74 to 3.22 Å", "Au": "9 Ti at 2.71 to 3.09 Å and 2 Au at 3.13 Å", "O": "6 Ti (4 at 2.08 and 2 at 2.13 Å) [OTi₆ octahedron, angles 82 to 98°]"}, "lowest_mixture_of_other_formulas": [{"formula": "Ti2O", "space_group": "Pnnm", "share_of_atoms": 0.6, "formation_energy_eV_per_atom": -1.986, "structure_is_by_analogy": true}, {"formula": "TiAu", "space_group": "Pmma", "share_of_atoms": 0.4, "formation_energy_eV_per_atom": -0.478, "structure_is_from": "the Materials Project"}], "energy_above_that_mixture_meV_per_atom": 4}, "structure": {"cell": {"a": 3.127, "b": 10.729, "c": 8.395}, "sites": [["Ti", "4c", 0, 0.0363, 0.25], ["Ti", "8f", 0, 0.3768, 0.0431], ["Au", "4c", 0, 0.7487, 0.25], ["O", "4a", 0, 0, 0]], "relaxed_in": "r²SCAN", "before_relaxation": {"source": "a calculated one from the Open Quantum Materials Database", "space_group": "Cmcm", "cell": {"a": 3.123, "b": 10.79, "c": 8.429}, "sites": [["Ti", "4c", 0, 0.0342, 0.25], ["Ti", "8f", 0, 0.3768, 0.0429], ["Au", "4c", 0, 0.7476, 0.25], ["O", "4a", 0, 0, 0]]}}, "notes_on_the_results": {"notes": ["The crystal lies 40 meV per atom above another structure of this formula, one from OQMD in space group Pm-3m. That structure has a formation energy of −1.419 eV per atom and 13.9 Å³ per atom, and is listed with 5 atoms in its primitive cell. On its own mesh of k-points, that structure's gap is zero in r²SCAN (a full calculation may find another magnetic order, and a gap that differs by about 1 eV).", "No lower state came from starting with parallel or opposed spins."]}, "run_times": {"relaxation_and_ground_state": ["The learned potential PET-MAD, first guess at the structure, which DFT may not use (10 atoms): 16 s on 4 vCPUs (Intel Xeon).", "Our DFT code, r²SCAN single point, 9 runs (10 atoms): from 13 s (80 k-points, spin-polarised) to 30 s (288 k-points, spin-polarised, light settings) on 4 vCPUs, summing to 3.2 min.", "Our DFT code, r²SCAN single point, 3 runs (spin-polarised, light settings): from 12 s (10 atoms, 288 k-points) to 36 s (20 atoms, 144 k-points) on 16 vCPUs, summing to 69 s.", "Our DFT code, r²SCAN relaxation (10 atoms, 288 k-points, 5 steps): 7 s on 16 vCPUs (AMD EPYC).", "Our DFT code, r²SCAN single point with band energies (10 atoms, 432 k-points, bands at 286 k-points): 8 s on 16 vCPUs (AMD EPYC).", "Our DFT code, r²SCAN single point with density of states (10 atoms, 144 k-points, 1,152-point k-mesh for the density of states): 8 s on 16 vCPUs (AMD EPYC).", "Our DFT code, r²SCAN+SOC single point with density of states (10 atoms, 144 k-points, 1,152-point k-mesh for the density of states): 18 s on 16 vCPUs (AMD EPYC).", "Together these used 43 vCPU-minutes."]}}